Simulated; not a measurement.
{"formula": "BaSr2F7", "space_group": "C2/m", "property": "band gap", "method": {"name": "HSE06, without phonons or spin–orbit coupling", "program": "dft", "known_error": "We have no test on such magnets, and in our tests on 44 magnetic insulators of 3d metals HSE06 missed the measured gap by 0.7 eV on average."}, "notes": ["The least direct gap is taken within one spin.", "Coordinates of k are in the reciprocal axes of the conventional cell.", "The remaining notes are on the crystal's structure and ground state.", "r²SCAN can choose the wrong magnetic order, or give one to a crystal that really has none."], "caution": "The crystal's structure or ground state is in some doubt; see the notes after the results.", "values": {"band_gap_eV": 2.76, "gap_type": "indirect", "valence_top_at": "zone-boundary point k = (1, 0, −0.5)", "conduction_bottom_at": "zone-boundary point k = (0, 0, 0.5)", "least_direct_gap_eV": 2.82, "least_direct_gap_at": "zone-boundary point k = (1, 0, −0.5)", "sizes_of_the_largest_moments_within_atomic_spheres_μB": {"F": 0.62}}, "structure": {"cell": {"a": 7.273, "b": 4.216, "c": 11.528, "beta": 91.97}, "sites": [["Ba", "2a", 0, 0, 0], ["Sr", "4i", 0.3498, 0, 0.3026], ["F", "2d", 0, 0.5, 0.5], ["F", "4i", 0.0117, 0, 0.2333], ["F", "4i", 0.3075, 0, 0.6391], ["F", "4i", 0.3386, 0, 0.0863]], "relaxed_in": "r²SCAN", "starting_structure": "a calculated one from the Alexandria database"}, "ground_state": {"method": "r²SCAN", "program": "dft", "energy_above_hull_meV_per_atom": 66, "band_gap_eV": 1.61, "magnetic_order": "ferromagnetic", "kind_of_order_is_decided_in_this_method": false}, "notes_on_the_results": {"notes": ["Both edges belong to the minority spin.", "The remaining notes are on the crystal's structure and ground state.", "The crystal's relaxation began in space group R-3m with 10 atoms in the primitive cell, and didn't keep that symmetry.", "The magnetic order is undecided, since the lowest states are too close to rank with confidence.", "The gap depends on the order: in r²SCAN and on the same k-points, another state, with opposed spins and no net moment, has a gap that is 0.09 eV wider."]}, "run_times": {"this_property": ["HSE06 single point with band energies (10 atoms, 42 k-points, bands at 5 k-points, spin-polarised): 26 s on 16 vCPUs (AMD EPYC)."]}}